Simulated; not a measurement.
{"formula": "Fe2Cr3O12", "space_group": "Pbcn", "property": "magnetic ground state among collinear orders", "method": {"name": "r²SCAN+U (U = 2.5 eV on Fe and 1 eV on Cr)", "program": "dft", "known_error": "On oxides and halides with a U in our tests, it told rightly whether a magnet has a net moment or is an antiferromagnet in 158 of 184, missed measured ordered moments by 0.3 μB on average, and gave an order to 10 of 11 that really have none. Its competing phases and elements may have used any of our builds. Put on one zero, their energies agreed within 0.13 meV per atom in nine of ten, but about one magnetic run in fifty ended in another state."}, "notes": ["The moments are spins alone, and a site's is that within a sphere whose radius is about 0.4 of its atom's shortest bond.", "A label such as O1 counts that element's sites, in the structure's order.", "In our tests on oxides, the gap in r²SCAN with a U missed measured ones by 0.5 eV on average, and was about as often too wide as too narrow."], "caution": "Some of these results are doubtful; see the notes after them.", "values": {"magnetic_order": "antiferromagnetic", "kind_of_order_is_decided_in_this_method": true, "net_moment_μB_per_formula_unit": 0.0, "site_moments_μB": {"Fe": [3.98, -3.98], "O1": [0.05, -0.05], "O2": [0.05, -0.05], "O3": [0.05, -0.05], "O4": [0.06, -0.06], "O5": [0.04, -0.04], "O6": [0.06, -0.06]}, "list_of_orders": [{"order": "the ground state's order (spins opposed in none of the Fe–Fe pairs at 4.81 Å, all at 5.41 Å and all at 5.44 Å)", "energy_meV_per_magnetic_atom": -7.1}, {"order": "spins opposed in all of the Fe–Fe pairs at 4.81 Å, none at 5.41 Å and none at 5.44 Å", "energy_meV_per_magnetic_atom": -6.6}, {"order": "spins opposed in half of the Fe–Fe pairs at 4.81 Å, half at 5.41 Å and half at 5.44 Å", "energy_meV_per_magnetic_atom": -6.0}, {"order": "spins opposed in 1/4 of the Fe–Fe pairs at 4.81 Å, 3/4 at 5.41 Å and 3/4 at 5.44 Å", "energy_meV_per_magnetic_atom": -5.7}, {"order": "parallel spins", "energy_meV_per_magnetic_atom": 0}]}, "structure": {"cell": {"a": 12.29, "b": 8.983, "c": 9.025}, "sites": [["Fe", "8d", 0.1202, 0.2509, 0.0399], ["Cr", "4c", 0, 0.526, 0.25], ["Cr", "8d", 0.1469, 0.0961, 0.3794], ["O", "8d", 0.0264, 0.1643, 0.4127], ["O", "8d", 0.0529, 0.3701, 0.8802], ["O", "8d", 0.0951, 0.4192, 0.1803], ["O", "8d", 0.1457, 0.0854, 0.9004], ["O", "8d", 0.1815, 0.1336, 0.2079], ["O", "8d", 0.2345, 0.1699, 0.495]], "relaxed_in": "r²SCAN+U (U = 2.5 eV on Fe and 1 eV on Cr)", "starting_structure": "a calculated one from the Alexandria database"}, "ground_state": {"method": "r²SCAN+U", "program": "dft", "energy_above_hull_meV_per_atom": 0}, "notes_on_the_results": {"notes": ["By their coarse meshes of k-points, the list's energies can be several meV off.", "Spins are parallel out to 4.81 Å, and opposed in all of the Fe–Fe pairs at 5.41 Å and in all at 5.44 Å. The spins form (110) layers 1.7 to 1.9 Å apart, two up and two down.", "This is the lowest state found from 31 collinear starts. The list's distances and energies, per Fe, are from rougher runs with fewer k-points, on the structure relaxed from parallel spins. With the full k-points, and relaxed only where that promised a gain, this state lies 7.1 meV per Fe below parallel spins. Relaxing this order promised next to no gain, so its structure is the one to which the parallel start relaxed. The list leaves out further states, from −5.5 up."]}}